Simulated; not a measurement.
{"formula": "LaPd3Sb2", "space_group": "C2/m", "property": "Mössbauer parameters", "of": {"nucleus": "121Sb"}, "method": {"name": "r²SCAN", "program": "dft", "known_error": "In our tests its isomer shifts missed 16 measured ones by 0.5 mm/s on average, and its quadrupole couplings missed 83 measured ones of various elements, three of them Sb's, by 10% in the median."}, "notes": ["The parameters are for atoms at rest. Velocities are for the γ ray of 37.13 keV. The coupling is eQVzz, for the ground level's tabulated quadrupole moment Q of −543 mb (Stone, IAEA, INDC(NDS)-0833, 2021). A site's number counts its element's sites in the structure's order.", "The isomer shift is against InSb, from the density at the nucleus by a straight line that is fitted to the measured shifts of 16 sites. In our tests that line put InSb itself at +0.47 mm/s, and not at zero. How well it ranks similar crystals hasn't been tested.", "Spin–orbit coupling is left out, which can move the gradients at and beside Sb. In our tests it moved some heavy elements' by next to nothing, and Bi's in Bi₂Se₃ by over half."], "structure": {"cell": {"a": 17.516, "b": 4.376, "c": 10.426, "beta": 106.4}, "sites": [["La", "2a", 0, 0, 0], ["La", "4i", 0.1586, 0, 0.7067], ["Pd", "2d", 0, 0.5, 0.5], ["Pd", "4i", 0.0472, 0, 0.3439], ["Pd", "4i", 0.2154, 0, 0.3839], ["Pd", "4i", 0.3319, 0, 0.0409], ["Pd", "4i", 0.3753, 0, 0.8035], ["Sb", "4i", 0.1991, 0, 0.1187], ["Sb", "4i", 0.3585, 0, 0.5449], ["Sb", "4i", 0.4697, 0, 0.2246]], "relaxed_in": "r²SCAN", "starting_structure": "a calculated one from the Alexandria database"}, "values": {"sites": {"Sb1": {"isomer_shift_mm_per_s": 1.54, "quadrupole_coupling_mm_per_s": 4.51, "Vzz_1e21_V_per_m2": -10.3, "asymmetry": 0.59, "Vzz_axis": "at 57° to its shortest bond (to Pd)"}, "Sb2": {"isomer_shift_mm_per_s": 1.84, "quadrupole_coupling_mm_per_s": 2.59, "Vzz_1e21_V_per_m2": -5.9, "asymmetry": 0.65, "Vzz_axis": "at 87° to its shortest bond (to Pd)"}, "Sb3": {"isomer_shift_mm_per_s": 1.63, "quadrupole_coupling_mm_per_s": -5.32, "Vzz_1e21_V_per_m2": 12.1, "asymmetry": 0.1, "Vzz_axis": "towards a neighbouring Pd"}}, "mean_isomer_shift_mm_per_s": 1.67}, "ground_state": {"method": "r²SCAN", "program": "dft", "energy_above_hull_meV_per_atom": 0, "magnetic_order": "none"}, "notes_on_the_results": {"notes": ["By Löwdin's projections, Sb1's valence shell holds 1.55 s and 3.59 p electrons, of which the p orbital along the axis of Vzz holds 1.25 electrons, and the two across it 1.17 each on average; Sb2's valence shell holds 1.52 s and 3.51 p electrons, of which the p orbital along the axis of Vzz holds 1.20 electrons, and the two across it 1.15 each on average; Sb3's valence shell holds 1.51 s and 3.61 p electrons, of which the p orbital along the axis of Vzz holds 1.11 electrons, and the two across it 1.25 each on average. These counts move charge from anions to cations, so they compare only between sites with like neighbours, and to about 0.03 electron. In our tests an imbalance of under 0.2 electron followed the gradient poorly. In a few test crystals an s electron was worth about −19 mm/s of shift, and a p electron +1."]}, "run_times": {"this_property": ["r²SCAN single point with electric field gradients, 2 runs (18 atoms): 30 s (480 k-points) and 49 s (288 k-points) on 16 vCPUs.", "r²SCAN single point (18 atoms, 288 k-points): 28 s on 16 vCPUs (AMD EPYC).", "Together these used 29 vCPU-minutes."]}}